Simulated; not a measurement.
{"formula": "Sr2LaSbO6", "space_group": "Pn-3", "property": "relaxed structure and formation energy", "method": {"name": "r²SCAN", "program": "dft", "known_error": "On oxides and halides in our tests, it missed measured formation enthalpies by 0.07 eV per atom and volumes by 1% on average. Its competing phases and elements may have used any of our builds. Put on one zero, their energies agreed within 0.13 meV per atom in nine of ten, but about one magnetic run in fifty ended in another state."}, "notes": ["The values with spin–orbit coupling rest on a further run, with no atom moved. All the others leave it out.", "The hull is built from a list of measured and predicted phases of these elements, in the same method. Most of those were relaxed by a learned potential and then loosely by DFT, which in a few left the potential's cell as it was.", "A label such as Sr1 counts that element's sites, in the structure's order.", "The relaxed crystal is itself among the listed phases, one from the Materials Project.", "The gap in r²SCAN is typically 20 to 30% too narrow, by our tests."], "caution": "Some of these results are doubtful; see the notes after them.", "values": {"formation_energy_eV_per_atom": -2.816, "energy_above_hull_meV_per_atom": 36, "cohesive_energy_eV_per_atom": 5.53, "band_gap_eV": 4.54, "gap_is_direct": false, "least_direct_gap_eV": 4.57, "density_g_per_cm3": 5.76, "volume_Å3_per_atom": 15.33, "magnetic_order": "none", "formation_energy_with_spin_orbit_eV_per_atom": -2.812, "band_gap_with_spin_orbit_eV": 4.53, "least_direct_gap_with_spin_orbit_eV": 4.57, "dimensions_of_bonding": 3, "is_polar": false, "nearest_neighbours_Å": {"Sb–O": 1.99, "La–O": 2.36, "Sr–O": 2.54}, "neighbours": {"Sr1": "12 O at 3.00 Å [SrO₁₂ icosahedron]", "Sr2": "8 O (4 at 2.54 and 4 at 3.09 Å) [distorted SrO₈ cube; 4 more O at 3.48 Å]", "La": "6 O at 2.36 Å [LaO₆ octahedron]", "Sb": "6 O at 1.99 Å [SbO₆ octahedron]", "O": "1 Sb at 1.99 Å, 1 La at 2.36 Å and 3 Sr (1 at 2.54, 1 at 3.00 and 1 at 3.09 Å)"}, "shortest_distances_of_other_pairs_Å": {"Sr–La": 3.68, "Sr–Sb": 3.68}, "lowest_mixture_of_other_formulas": [{"formula": "Sr5La6Sb4O24", "space_group": "C2/c", "share_of_atoms": 0.557, "formation_energy_eV_per_atom": -2.934, "structure_is_by_analogy": true}, {"formula": "Sr6Sb2O11", "space_group": "P1", "share_of_atoms": 0.407, "formation_energy_eV_per_atom": -2.655, "structure_is_by_analogy": true}, {"formula": "La2O3", "space_group": "P-3m1", "share_of_atoms": 0.036, "formation_energy_eV_per_atom": -3.683, "structure_is_from": "the Materials Project"}], "energy_above_that_mixture_meV_per_atom": 31}, "measured": ["Measured on Sr2LaSbO6 (cubic, Fm-3m): density 5.91 g/cm³."], "structure": {"origin_choice": 2, "cell": {"a": 8.495}, "sites": [["Sr", "2a", 0.25, 0.25, 0.25], ["Sr", "6d", 0.25, 0.75, 0.75], ["La", "4b", 0, 0, 0], ["Sb", "4c", 0.5, 0.5, 0.5], ["O", "24h", 0.0355, 0.5434, 0.7721]], "relaxed_in": "r²SCAN", "before_relaxation": {"source": "a calculated one from the Materials Project", "space_group": "Pn-3", "origin_choice": 2, "cell": {"a": 8.54}, "sites": [["Sr", "2a", 0.25, 0.25, 0.25], ["Sr", "6d", 0.25, 0.75, 0.75], ["La", "4b", 0, 0, 0], ["Sb", "4c", 0.5, 0.5, 0.5], ["O", "24h", 0.0356, 0.543, 0.7702]]}}, "notes_on_the_results": {"notes": ["A learned potential took the relaxation's first steps, and DFT finished it. Its relaxation looked for no distortion of lower symmetry, except any that an order of spins or orbitals brings. A separate calculation of its harmonic phonons, in the same method, gave an imaginary mode. That may mean that the crystal would distort at 0 K. These values are for the structure as given.", "Through its 12 O, Sr1 shares faces with 4 La and 4 Sb, edges with 6 Sr, and corners with 12 Sr. Through its 8 O, Sr2 shares edges with 6 Sr, 4 La and 4 Sb, and corners with 4 Sr. Through its 6 O, La shares faces with 2 Sr, edges with 6 Sr, and corners with 6 Sb. Through its 6 O, Sb shares faces with 2 Sr, edges with 6 Sr, and corners with 6 La.", "The formation energy is relative to fcc Sr (ferromagnetic in r²SCAN, unlike the real metal; the moments lower that metal by about 8 meV per Sr atom), double hcp La, rhombohedral Sb and O₂ molecules.", "The crystal lies 36 meV per atom above another structure of this formula, one from the Materials Project in space group P2_1/c. That structure has a formation energy of −2.852 eV per atom and 15.1 Å³ per atom, and is listed with 20 atoms in its primitive cell. On its own mesh of k-points, that structure's gap is 4.5 eV in r²SCAN. The Materials Project or the COD lists a sample in that space group.", "No moments survive from a start with parallel spins.", "The band gap is indirect, from R to Γ. The least direct gap lies at Γ."]}, "run_times": {"relaxation_and_ground_state": ["The learned potential PET-MAD, first guess at the structure, which DFT may not use (40 atoms): 9 s on 4 vCPUs (Intel Xeon).", "r²SCAN single point (40 atoms, 3×3×3 k-mesh, spin-polarised): 11 s on 16 vCPUs (Intel Xeon).", "r²SCAN single point, 2 runs (40 atoms): 27 s (3×3×3 k-mesh) and 41 s (54 k-points) on 4 vCPUs (Intel Xeon).", "r²SCAN relaxation (40 atoms, 3×3×3 k-mesh, 5 steps): 9 s on 16 vCPUs (Intel Xeon).", "r²SCAN single point with band energies, 2 runs (40 atoms, 3×3×3 k-mesh): 10 s (bands at 31 k-points) and 21 s (bands at 16 k-points) on 16 vCPUs.", "r²SCAN+SOC single point with band energies (40 atoms, 3×3×3 k-mesh, bands at 9 k-points): 45 s on 16 vCPUs (Intel Xeon).", "Together these used 31 vCPU-minutes."]}}